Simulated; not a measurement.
{"formula": "Pd4Au3Pb", "space_group": "I4/mmm", "property": "optical response and colour of a metal", "method": {"name": "r²SCAN", "program": "dft", "known_error": "In our tests on 21 metals, its reflectance near 633 nm missed the measured one by 4 percentage points in the median, but by 19 to 28 in copper, TiN and AuAl₂, and in an earlier test by 38 in VN."}, "notes": ["The spectrum is that of independent particles, without local fields or spin–orbit coupling. The free electrons' damping isn't calculated, but taken as 0.1 eV. The transitions between bands are smeared by 0.1 eV, and their lifetimes, which would smooth peaks and dips, are left out.", "A reflectance is a flat surface's at normal incidence, and the colour is that of its mirror reflection in daylight. They and ε are means over polarisations. The film is free-standing and has that mean ε, and the sunlight is AM1.5G. The sphere is far smaller than the wavelength, and a value for a range is a mean over photon energy.", "r²SCAN puts the filled d bands of Au too high, so any transitions from them begin too low, in a true metal by some tenths of an eV.", "The lowest plasmon is taken as the first energy at which ε₁ rises through zero with an ε₂ under 2, or under 5 if that zero is sharp."], "values": {"unscreened_plasma_energy_of_free_electrons_eV": 5.29, "least_unscreened_plasma_energy_over_polarisations_eV": 5.07, "polarisation_of_plasmon_and_onset": "along c", "lowest_plasmon_eV": null, "interband_onset_eV": null, "reflectance_percent": {"450 nm": 53, "550 nm": 58, "633 nm": 60, "650 nm": 59}, "permittivity_at_633_nm": {"ε1": -5.8, "ε2": 19}, "interband_ε2": {"0.5 eV": 65, "0.75 eV": 37, "1 eV": 36, "1.25 eV": 32, "1.5 eV": 23, "2 eV": 18, "3 eV": 9.8, "5 eV": 6.4}, "plasmonic_quality_−ε1/ε2_at_633_nm": 0.3, "colour_CIELAB": {"L*": 81, "a*": 0, "b*": 5, "C*": 5}, "sunlight_absorbed_by_an_opaque_piece_percent": 36, "daylight_through_a_10_nm_film_percent": 27, "width_of_hyperbolic_range_eV": 0.0, "absorption_of_a_small_sphere_in_water_um2_per_um3": {"400 to 700 nm": 20, "700 to 1350 nm": 4.8}, "mean_interband_ε2_from_800_to_2500_nm": 36}, "structure": {"cell": {"a": 4.268, "c": 14.844}, "sites": [["Pd", "8g", 0, 0.5, 0.1263], ["Au", "2a", 0, 0, 0], ["Au", "4e", 0, 0, 0.2484], ["Pb", "2b", 0, 0, 0.5]], "relaxed_in": "r²SCAN", "starting_structure": "a calculated one from the Alexandria database"}, "ground_state": {"method": "r²SCAN", "program": "dft", "energy_above_hull_meV_per_atom": 19, "magnetic_order": "none"}, "notes_on_the_results": {"notes": ["The free electrons' plasma energy is 5.29 eV (5.1 across c and 5.7 along c). The plasmon is given for light polarised along c, where the crystal conducts best. That polarisation's ε₁ first rises through zero at 4.83 eV, but with an ε₂ of 6.3 that is too damped to count as a plasmon. That polarisation has no plasmon up to 24 eV.", "For light polarised along c, the ε₂ of the transitions between bands is already over 1 at 0.3 eV, the lowest energy that is looked at, so no onset is given.", "The absorption of a small sphere of it in water has no strong, clear peak between 0.5 and 5 eV, but rises to 68 μm² per μm³ by 5 eV. The sphere's plasmon needs ε₁ near −3.5 and a small ε₂.", "From 3.50 eV to 3.89 eV, ε₁ is negative for one polarisation and positive for another, and that is the widest of several such stretches. But to count as hyperbolic it has to be larger in size than ε₂ in both, and no such range is 0.05 eV wide. Within that stretch it comes nearest at 3.64 eV, where ε is 0.32 + 9.2i across c and −1.9 + 7.2i along c."]}, "run_times": {"this_property": ["r²SCAN single point with independent-particle optics (8 atoms, 400 k-points, 200-point k-mesh for the optics, 135 bands, k·p interpolation between the k-points): 1.9 min on 4 vCPUs (Intel Xeon)."]}}